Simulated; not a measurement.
{"formula": "Ni2Ge", "space_group": "P-3m1", "property": "band gap", "method": {"name": "HSE06, without phonons or spin–orbit coupling", "program": "dft", "known_error": "In our tests HSE06 closed several narrow gaps, of up to 0.3 eV, and an optical one of 0.75 eV. A zero can also be false where the real crystal has a lower symmetry."}, "caution": "The crystal's structure or ground state is in some doubt; see the notes after the results.", "values": {"band_gap_eV": 0.0}, "structure": {"cell": {"a": 3.876, "c": 2.716}, "sites": [["Ni", "2d", "1/3", "2/3", 0.2668], ["Ge", "1a", 0, 0, 0]], "relaxed_in": "r²SCAN", "starting_structure": "a calculated one from the Alexandria database"}, "ground_state": {"method": "r²SCAN", "program": "dft", "energy_above_hull_meV_per_atom": 111, "band_gap_eV": 0.0, "magnetic_order": "none"}, "notes_on_the_results": {"notes": ["The remaining notes are on the crystal's structure and ground state.", "Another structure of this formula, one from the Materials Project in space group Pnma, lies 108 meV per atom below the crystal."]}, "run_times": {"this_property": ["HSE06 single point with band energies (3 atoms, 480 k-points, bands at 7 k-points): 15 s on 16 vCPUs (Intel Xeon)."]}}